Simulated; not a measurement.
{"formula": "ScInS2", "space_group": "R3m", "property": "infrared spectrum", "method": {"name": "r²SCAN, from the harmonic vibrations at Γ and the Born charges", "program": "dft", "known_error": "In our tests of r²SCAN on 200 measured infrared and Raman lines of 41 crystals, half of the frequencies were within 1.6% and nine in ten within 7%, soft ones worst, but no intensity was compared with a measurement."}, "notes": ["By symmetry, the optical modes are 3A1 + 3E, seen in both Raman and infrared spectra.", "Only a few kinds of bond are examined in naming a mode's motion, so it may also stretch others.", "The lines are at their harmonic, transverse frequencies. Stability away from Γ wasn't calculated. Intensities are areas, averaged over directions and for a mole of the formula as it's written. A relative one has the largest as 100. Brackets give the direction of the field that is absorbed. Only the main shares of the kinetic energy are given."], "caution": "The crystal's structure or ground state is in some doubt; see the notes after the results.", "values": {"infrared_active_lines": 6, "strongest_line_cm-1": 223, "its_intensity_km_per_mol": 1612, "total_intensity_km_per_mol": 3251, "highest_polar_longitudinal_frequency_cm-1": 369, "lines": [{"frequency_cm-1": 39, "symmetry": "E (⊥ c)", "relative_intensity": 7, "raman_active": true, "kinetic_energy": "In 49%, S 29%, Sc 22%"}, {"frequency_cm-1": 50, "symmetry": "A1 (∥ c)", "relative_intensity": 35, "raman_active": true, "kinetic_energy": "S 49%, In 45%"}, {"frequency_cm-1": 205, "symmetry": "E (⊥ c)", "relative_intensity": 25, "raman_active": true, "kinetic_energy": "S 90%"}, {"frequency_cm-1": 223, "symmetry": "E (⊥ c)", "relative_intensity": 100, "raman_active": true, "kinetic_energy": "S 52%, Sc 48%", "motion": "stretches Sc–S"}, {"frequency_cm-1": 285, "symmetry": "A1 (∥ c)", "relative_intensity": 1, "raman_active": true, "kinetic_energy": "S 98%"}, {"frequency_cm-1": 314, "symmetry": "A1 (∥ c)", "relative_intensity": 33, "raman_active": true, "kinetic_energy": "Sc 72%, S 25%", "motion": "stretches Sc–S"}]}, "structure": {"cell": {"a": 3.733, "c": 22.582}, "sites": [["Sc", "3a", 0, 0, 0], ["In", "3a", 0, 0, 0.1703], ["S", "3a", 0, 0, 0.396], ["S", "3a", 0, 0, 0.6016]], "relaxed_in": "r²SCAN", "starting_structure": "a calculated one from the Alexandria database"}, "ground_state": {"method": "r²SCAN", "program": "dft", "energy_above_hull_meV_per_atom": 57, "magnetic_order": "none"}, "notes_on_the_results": {"notes": ["The Born charges, as means over directions and each element's atoms, are 3.96 for Sc, 2.65 for In and −3.31 for S. A line's dipole needn't follow from the mean Born charges, since their principal values run from 1.98 to 3.99 for In.", "The remaining notes are on the crystal's structure and ground state.", "Another structure of this formula, one built by analogy with a form of TlScS₂, in space group P6_3/mmc, lies 15 meV per atom below the crystal.", "At its size, the gap in r²SCAN is typically 20 to 40% too narrow, by our tests, and can be under half the real one."]}, "run_times": {"this_property": ["r²SCAN DFPT Γ-point phonons, permittivity and Born charges with their ground state (4 atoms, 196 k-points, 784-point k-mesh for the density and further k-points of its own for the field's response): 76 s on 4 vCPUs (AMD EPYC).", "r²SCAN DFPT Γ-point phonons with their ground state (4 atoms, 722 k-points): 14 s on 16 vCPUs (AMD EPYC).", "Together these used 8.8 vCPU-minutes."]}}